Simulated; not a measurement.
{"formula": "LaBr3", "space_group": "P6_3/m", "property": "an insulator's gap by self-consistent GW, with excitons in the screening", "method": {"name": "QSGW with the vertex, starting from the crystal as relaxed in r²SCAN+rVV10", "program": "VASP 6.6.1; our DFT code", "as_run": ["QSGW with the vertex, by VASP on top of our DFT code's G₀W₀, on the structure that r²SCAN+rVV10 relaxed in our DFT code, without spin–orbit coupling or phonons. Starting from HSE06, the levels and orbitals are iterated in both G and the screening, first plainly and then with the attraction between electrons and holes in the screening."], "in_general": "Quasiparticle self-consistent GW, with a vertex that adds the attraction between electrons and holes to its screening, and so removes most of plain QSGW's excess. A like method missed measured gaps by 0.3 eV on average over 101 crystals (Großmann and colleagues, 2025). Spin–orbit coupling and phonons, which both narrow gaps, are left out. Our DFT code calculates the first step and VASP the further cycles. Our own scripts extrapolate the first step in plane waves and k-points, add the cycles' change, corrected for their coarse mesh, and interpolate onto denser bands.", "caveats": ["The vertex's step is from 16 k-points, with 30 filled bands and 20 empty ones. The numerical error is about ±1.02 eV, its largest part from the vertex's bands and cycles."]}, "notes": ["QSGW with the vertex, by VASP on top of our DFT code's G₀W₀, on the structure that r²SCAN+rVV10 relaxed in our DFT code, without spin–orbit coupling or phonons. Starting from HSE06, the levels and orbitals are iterated in both G and the screening, first plainly and then with the attraction between electrons and holes in the screening.", "The attraction between electrons and holes makes the electrons screen more strongly, and that is what narrows the gap."], "structure": {"cell": {"a": 7.959, "c": 4.513}, "sites": [["La", "2c", "1/3", "2/3", 0.25], ["Br", "6h", 0.384, 0.0859, 0.25]], "relaxed_in": "r²SCAN+rVV10", "starting_structure": "a measured one from the Crystallography Open Database"}, "values": {"band_gap_by_QSGW_with_the_vertex_in_eV": null, "least_direct_gap_by_QSGW_with_the_vertex_in_eV": null}, "notes_on_the_results": {"notes": ["Band gap by QSGW with the vertex: not settled. It is roughly 6.1 eV, but the error is too large to count it.", "Between the two edge states HSE06 gives a gap of 4.65 eV, one step of GW from it gives 6.04, QSGW gives 6.37 and QSGW with the vertex gives 6.13."]}, "run_times": {"this_calculation": ["Our DFT code, G₀W₀@HSE06 quasiparticle energies with their ground state (8 atoms, 16 k-points, 594 bands, 100 eV screening cutoff): 11 min on 4 vCPUs (AMD EPYC).", "Our DFT code, G₀W₀@HSE06 quasiparticle energies with their ground state (8 atoms, 36 k-points, 594 bands, 100 eV screening cutoff): 11 min on 16 vCPUs (AMD EPYC).", "Our DFT code, G₀W₀@r²SCAN quasiparticle energies with their ground state, 3 runs (8 atoms, 2 k-points): from 38 s (594 bands, 100 eV screening cutoff) to 3.0 min (1,254 bands, 165 eV screening cutoff) on 4 vCPUs, summing to 4.8 min.", "Our DFT code, G₀W₀@r²SCAN quasiparticle energies with their ground state (8 atoms, 2 k-points, 2,419 bands, 260 eV screening cutoff): 8.5 min on 16 vCPUs (AMD EPYC).", "Our DFT code, r²SCAN+rVV10 single point with band energies (8 atoms, 45 k-points, bands at 8 k-points): 7 s on 4 vCPUs (AMD EPYC)."]}}